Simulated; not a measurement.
{"formula": "Ag2VF6", "space_group": "P4_2/mnm", "property": "Bader charges", "method": {"name": "r²SCAN+U (U = 1 eV on V), with Bader's analysis of the density", "program": "our DFT code", "known_error": "In our tests on over 100 crystals, our DFT code's and VASP's mean charges of an element differed by 0.01 e in the median, and by about 0.3 e at most, in perchlorates, where our DFT code's match a calculation with all the electrons."}, "notes": ["A Bader charge is not an oxidation state: in a salt it's usually smaller, and in an alloy it also counts how the atoms share the space.", "Our own script averages the atoms' charges, and gives any maximum of the density on a bond between two like atoms of a non-metal or metalloid to those atoms.", "The remaining notes are on the crystal's structure and ground state.", "In our tests on five chlorides and bromides, the gap in r²SCAN with a U was up to 1.5 eV too narrow. We have tested no fluoride, whose gap may be several eV too narrow.", "r²SCAN+U can choose the wrong magnetic order, or give one to a crystal that really has none.", "A U can give moments to a compound with one d electron that really has none, as it does the metal SrVO₃, and VO₂, whose ions really pair."], "caution": "The crystal's structure or ground state is in some doubt; see the notes after the results.", "values": {"mean_charges_e": {"Ag": 0.85, "V": 2.42, "F": -0.69}, "mean_basin_volumes_Å3": {"Ag": 20.3, "V": 6.5, "F": 14.7}}, "structure": {"cell": {"a": 5.137, "c": 10.299}, "sites": [["Ag", "4e", 0, 0, 0.3385], ["V", "2a", 0, 0, 0], ["F", "4f", 0.2487, 0.2487, 0], ["F", "8j", 0.3218, 0.3218, 0.3678]], "relaxed_in": "r²SCAN+U (U = 1 eV on V)", "starting_structure": "a calculated one from the Open Quantum Materials Database"}, "ground_state": {"method": "r²SCAN+U", "program": "our DFT code", "energy_above_hull_meV_per_atom": 8, "magnetic_order": "antiferromagnetic", "kind_of_order_is_decided_in_this_method": false}, "notes_on_the_results": {"notes": ["The remaining notes are on the crystal's structure and ground state.", "The crystal lies 8 meV per atom above another structure of this formula, one from our own calculations in space group P-1.", "The magnetic order is undecided, since the lowest states are too close to rank with confidence.", "The gap depends on the order: in r²SCAN+U and on the same k-points, another state, with a net moment of 1.0 μB per formula unit, has a gap that is 0.08 eV narrower."]}, "run_times": {"this_property": ["Our DFT code, r²SCAN+U single point with Bader charges (18 atoms, 150 k-points, spin-polarised): 25 s on 16 vCPUs (AMD EPYC)."]}}